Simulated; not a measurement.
{"formula": "La5GeSe4", "space_group": "I4/m", "property": "Bader charges", "method": {"name": "r²SCAN+rVV10, with Bader's analysis of the density", "program": "our DFT code", "known_error": "In our tests on over 100 crystals, our DFT code's and VASP's mean charges of an element differed by 0.01 e in the median, and by about 0.3 e at most, in perchlorates, where our DFT code's match a calculation with all the electrons."}, "notes": ["A Bader charge is not an oxidation state: in a salt it's usually smaller, and in an alloy it also counts how the atoms share the space.", "Our own script averages the atoms' charges, and gives any maximum of the density on a bond between two like atoms of a non-metal or metalloid to those atoms.", "Electrons between the atoms, as in an electride, count as an atom's unless the density has a maximum there."], "values": {"mean_charges_e": {"La": 1.57, "Ge": -1.93, "Se": -1.47}, "mean_basin_volumes_Å3": {"La": 23.6, "Ge": 36.1, "Se": 33.2}}, "structure": {"cell": {"a": 9.687, "c": 6.114}, "sites": [["La", "2a", 0, 0, 0], ["La", "8h", 0.2052, 0.4013, 0], ["Ge", "2b", 0, 0, 0.5], ["Se", "8h", 0.0994, 0.6987, 0]], "relaxed_in": "r²SCAN+rVV10", "starting_structure": "a calculated one from the Alexandria database"}, "ground_state": {"method": "r²SCAN+rVV10", "program": "our DFT code", "energy_above_hull_meV_per_atom": 1, "magnetic_order": "none"}, "run_times": {"this_property": ["Our DFT code, r²SCAN+rVV10 single point with Bader charges (10 atoms, 320 k-points): 16 s on 16 vCPUs (AMD EPYC)."]}}